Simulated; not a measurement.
{"material": "amorphous Zn₇₉Ga₁₂In₉ oxide", "family": "amorphous oxide semiconductors", "design": {"base": "Zn", "second": "In", "second_percent": 9, "third": "Ga", "third_percent": 12, "fourth": null, "fourth_percent": 0}, "nominal_atomic_percent": {"Ga": 5.7, "In": 4.28, "O": 52.49, "Zn": 37.53}, "method": "One cell of this glass, which learned potentials quenched from the melt and DFT then relaxed. One cell's values scatter about the glass's. Springs kept the hot anions from pairing. So fast a quench leaves more disorder than a real glass has, and the composition may really crystallise or unmix. VASP then calculated the cells in r²SCAN+rVV10 at one k-point, without spin. A cell counts as relaxed if no force is over 0.15 eV/Å. A learned potential proposes how the ions follow a strain or a field, and directions in which it slides are pinned. That can leave one cell's modulus a fifth too high. The moduli are Voigt's averages, an upper bound. Neighbours are counted within 1.32 times the cation's usual distance to its three nearest anions, and their means are over the cations. The mean bond length averages each kind of bond's median. The formation energy is from the elements' crystals and molecules, whose runs had their own cutoff and k-meshes, with no correction. The electrons' responses are plain r²SCAN's. ε∞ is from our DFT code, by perturbation theory on a 3×3×3 mesh, with the cells as VASP had relaxed them. The ions' part of κ is VASP's, with Born charges from a finite field at one k-point. The spectrum is VASP's, of independent electrons on a 3×3×3 mesh, with the empty bands raised by HSE06's shift. Tauc's line is fitted where α is 30,000 to 200,000 per cm, and no gap is given where it ends well below the cells' lowest transitions. The index is at 633 nm, from our DFT code's ε∞, with that spectrum's dispersion.", "check_against_measurements": {"summary": "Against measurements on dense films and bulk glasses of oxides and oxynitrides, this method's mean error, and its root-mean-square error in a change, were: density 1% low and 5% (45 cases); Young's modulus 18% low and 21% (29 cases); index 1% high and 3% (34 cases); dielectric constant κ 3% low and 37% (76 cases); Tauc gap 13% low and 23% (31 cases, and 1 with no value). Over amorphous materials of all sorts, they were 1% high and 2% for 50 bond lengths, and 1% high and 13% for 53 coordination numbers. No formation energy or thermal conductivity was compared. Those cases had ε∞ from VASP's finite field at one k-point, so the index and κ with our DFT code's ε∞ haven't been compared with measurements.", "properties": {"density": {"bar": "met", "least_change_taken_as_resolved": "12%"}, "Young's modulus": {"bar": "missed, with an error in a change of 21% (23% among films), against a bar of 11% and 64% for predicting no change", "least_change_taken_as_resolved": "26%"}, "refractive index": {"bar": "missed, with an error in a change of 4.1% among films, against a bar of 3.5% and 19% for predicting no change", "least_change_taken_as_resolved": "7%"}, "dielectric constant κ": {"bar": "missed, with an error in a change of 37% (45% among films), against a bar of 15% and 90% for predicting no change", "least_change_taken_as_resolved": "57%"}, "mean bond length": {"bar": "missed, with an error in a change of 2.7% among films, against a bar of 2% and 22% for predicting no change", "least_change_taken_as_resolved": "4%"}, "mean coordination number": {"bar": "missed, with an error in a change of 13% (15% among films), against a bar of 10% and 69% for predicting no change", "least_change_taken_as_resolved": "17%"}}}, "atoms_in_the_cell": {"Ga": 6, "In": 4, "O": 53, "Zn": 38}, "density_g_per_cm3": 5.714, "youngs_modulus_gpa": 99.081, "mean_coordination": 4.229, "mean_bond_length_angstrom": 1.984, "formation_energy_ev_per_atom": -1.636, "static_dielectric_constant": 11.375, "refractive_index": 2.151, "bulk_modulus_gpa": 109.392, "shear_modulus_gpa": 36.722, "electronic_dielectric_constant": 4.299, "hse06_gap_between_levels_at_gamma_ev": 2.282, "failures": [], "structure_from_the_learned_potential": {"cubic_cell_side_angstrom": 10.727, "positions_angstrom": {"Ga": [[2.784, 3.506, 10.229], [0.871, 6.982, 2.742], [8.271, 6.26, 7.106], [9.046, 9.033, 2.384], [5.028, 6.918, 6.359], [5.932, 7.125, 9.124]], "In": [[4.791, 0.055, 6.505], [7.535, 2.74, 6.32], [1.371, 8.824, 0.349], [8.771, 5.801, 1.889]], "O": [[4.606, 6.391, 8.095], [0.08, 5.647, 1.459], [0.933, 1.167, 3.42], [9.948, 2.624, 1.603], [5.969, 8.895, 8.755], [7.691, 5.499, 3.638], [8.924, 1.68, 9.292], [8.868, 4.554, 6.458], [7.695, 4.66, 0.525], [3.001, 9.9, 3.982], [8.435, 9.649, 9.759], [2.403, 5.321, 9.832], [5.371, 7.673, 3.31], [0.051, 7.576, 9.904], [0.98, 0.143, 0.088], [4.281, 8.624, 6.223], [2.086, 6.696, 4.165], [6.746, 2.473, 2.279], [2.277, 7.312, 1.541], [8.168, 7.743, 1.268], [8.631, 10.7, 1.795], [4.138, 1.554, 2.58], [1.928, 3.149, 1.149], [5.993, 0.825, 10.273], [9.996, 6.838, 3.725], [6.664, 0.848, 7.2], [8.25, 8.867, 4.031], [10.037, 4.416, 9.315], [6.873, 6.98, 6.154], [2.729, 3.505, 4.13], [6.006, 3.119, 4.965], [3.555, 1.711, 5.948], [0.188, 8.826, 2.233], [6.944, 3.549, 8.174], [5.402, 6.609, 0.101], [2.093, 2.397, 8.977], [0.554, 10.067, 8.33], [1.625, 4.433, 6.893], [4.797, 4.904, 2.419], [3.711, 10.58, 8.338], [0.227, 1.99, 6.597], [2.028, 7.503, 7.263], [0.612, 9.401, 5.377], [7.73, 6.536, 8.905], [8.81, 9.872, 6.556], [5.85, 10.604, 4.61], [4.261, 5.591, 5.4], [9.819, 7.135, 6.849], [0.045, 4.04, 4.154], [8.582, 1.673, 4.677], [4.527, 3.372, 0.034], [5.535, 9.638, 1.276], [3.224, 8.58, 10.065]], "Zn": [[9.413, 5.257, 4.712], [4.786, 9.946, 10.043], [5.288, 1.808, 1.006], [6.068, 7.81, 1.486], [3.428, 6.737, 0.103], [4.722, 9.606, 3.173], [8.506, 1.746, 2.604], [5.758, 1.557, 3.726], [0.34, 8.122, 7.957], [3.498, 3.442, 2.349], [2.641, 5.765, 7.869], [5.748, 4.712, 0.648], [9.724, 8.307, 5.301], [0.491, 5.681, 10.229], [7.263, 10.405, 0.48], [8.002, 4.574, 9.348], [6.937, 1.81, 8.986], [2.029, 0.471, 9.062], [0.554, 3.925, 2.317], [6.372, 4.152, 3.322], [10.556, 0.051, 6.652], [2.838, 1.302, 4.093], [8.846, 7.822, 10.055], [10.534, 2.167, 4.691], [10.531, 3.791, 7.511], [7.531, 9.847, 7.994], [1.092, 9.973, 3.591], [1.691, 4.928, 5.0], [3.347, 8.644, 8.093], [2.14, 2.471, 7.026], [3.962, 6.309, 3.539], [2.39, 8.378, 5.388], [9.971, 0.113, 9.6], [4.208, 3.636, 5.394], [0.868, 1.416, 1.493], [7.035, 7.327, 4.229], [9.567, 2.908, 10.53], [7.767, 10.554, 5.078]]}}, "structure_relaxed_by_dft": {"cubic_cell_side_angstrom": 10.696, "positions_angstrom": {"Ga": [[2.782, 3.495, 10.19], [0.873, 6.97, 2.731], [8.252, 6.232, 7.084], [9.021, 9.015, 2.363], [5.01, 6.897, 6.327], [5.915, 7.098, 9.091]], "In": [[4.781, 0.051, 6.488], [7.509, 2.733, 6.298], [1.387, 8.796, 0.34], [8.762, 5.766, 1.888]], "O": [[4.604, 6.331, 8.06], [0.102, 5.638, 1.457], [0.916, 1.164, 3.416], [9.921, 2.649, 1.631], [5.947, 8.871, 8.718], [7.667, 5.479, 3.624], [8.877, 1.695, 9.282], [8.835, 4.515, 6.45], [7.709, 4.612, 0.519], [2.99, 9.873, 3.977], [8.414, 9.624, 9.744], [2.406, 5.31, 9.805], [5.351, 7.649, 3.299], [0.062, 7.554, 9.879], [0.986, 0.14, 0.102], [4.271, 8.608, 6.214], [2.066, 6.688, 4.165], [6.711, 2.479, 2.267], [2.316, 7.305, 1.556], [8.151, 7.704, 1.259], [8.623, 10.694, 1.783], [4.117, 1.535, 2.567], [1.931, 3.141, 1.143], [5.963, 0.813, 10.238], [9.951, 6.828, 3.709], [6.652, 0.845, 7.169], [8.222, 8.857, 4.011], [10.001, 4.407, 9.285], [6.859, 6.957, 6.127], [2.708, 3.489, 4.108], [5.98, 3.107, 4.951], [3.553, 1.703, 5.935], [0.196, 8.797, 2.207], [6.874, 3.549, 8.133], [5.408, 6.577, 0.102], [2.053, 2.393, 8.949], [0.548, 10.035, 8.317], [1.633, 4.405, 6.876], [4.769, 4.902, 2.385], [3.696, 10.563, 8.31], [0.221, 1.977, 6.586], [2.018, 7.474, 7.237], [0.609, 9.381, 5.359], [7.719, 6.521, 8.879], [8.789, 9.817, 6.544], [5.827, 10.563, 4.597], [4.236, 5.571, 5.362], [9.817, 7.076, 6.801], [0.041, 4.045, 4.162], [8.549, 1.669, 4.675], [4.54, 3.355, 10.685], [5.517, 9.609, 1.278], [3.227, 8.539, 10.029]], "Zn": [[9.385, 5.26, 4.723], [4.767, 9.913, 10.012], [5.261, 1.799, 0.996], [6.068, 7.782, 1.483], [3.441, 6.694, 0.119], [4.706, 9.582, 3.157], [8.475, 1.764, 2.612], [5.738, 1.545, 3.715], [0.327, 8.098, 7.925], [3.493, 3.432, 2.341], [2.652, 5.738, 7.84], [5.761, 4.68, 0.641], [9.696, 8.281, 5.277], [0.496, 5.655, 10.19], [7.243, 10.388, 0.483], [7.968, 4.551, 9.295], [6.884, 1.814, 8.956], [2.018, 0.472, 9.051], [0.588, 3.924, 2.338], [6.327, 4.157, 3.328], [10.52, 0.052, 6.637], [2.814, 1.303, 4.087], [8.829, 7.796, 10.021], [10.499, 2.174, 4.68], [10.51, 3.757, 7.504], [7.514, 9.818, 7.98], [1.087, 9.94, 3.566], [1.691, 4.927, 4.996], [3.318, 8.63, 8.065], [2.143, 2.45, 7.007], [3.926, 6.31, 3.498], [2.379, 8.36, 5.379], [9.94, 0.133, 9.587], [4.185, 3.625, 5.393], [0.856, 1.423, 1.492], [7.021, 7.311, 4.206], [9.498, 2.929, 10.536], [7.74, 10.517, 5.071]]}}, "run_times": ["r²SCAN response to a field in our DFT code, 4 runs (99 to 101 atoms): 26 to 33 s each on one H100."]}